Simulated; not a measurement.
{"formula": "CuPtCl5", "space_group": "C2/c", "property": "orbital make-up of the electronic states", "method": {"name": "r²SCAN+U+rVV10 (U = 3 eV on Cu), with Löwdin's projections of the states", "program": "our DFT code", "known_error": "In our tests on eleven compounds of Cr to Ni, VASP's U, which acts on other orbitals than our DFT code's, gave the d states 1 to 9 points more of the valence edge, in one made the lowest empty state another band's, and moved the d states' centre up by up to 0.4 eV and the anion's p down by up to 0.6 in the five where those were compared, while another choice of orbitals often changes a share by 10 to 60% of itself."}, "notes": ["Our DFT code projects the states on free atoms' orbitals, made orthogonal by Löwdin's method, and our own script averages over energy, so counts and shares are approximate.", "A shell's centre is the mean energy of the middle 80% of its filled states, over all its element's atoms, and its marks are the means around their 10% and 90% points. Its count includes its share of the bonds, so a formally empty shell has one too.", "Energies are from the Fermi level, and states are counted down to −12 eV, or −17 for Cl 3p. A shell may have gaps between its marks, so its centre is a mean and needn't be a level. Weight in a distant band can pull a mark far out, and the centre too.", "The U lowers the filled states of the shell that it acts on and raises the empty ones, so these figures depend on its size.", "Densities of states are of both spins, and are converged to about 5%, except beside narrow peaks and in dips. Those at the Fermi level are averaged over about 0.1 eV, so beside a steep edge they take in its tail.", "The rest of the states lies in shells that aren't named, such as most elements' outer s, or in no orbital, as between the atoms. Most metals' empty p shells aren't projected on, so their neighbours' counts and shares take in part of that weight.", "These states are calculated without spin–orbit coupling, which would split Pt 5d.", "The remaining notes are on the crystal's structure and ground state.", "The ground state's two gaps alone don't show whether spin–orbit coupling has inverted the bands."], "caution": "The crystal's structure or ground state is in some doubt; see the notes after the results.", "structure": {"cell": {"a": 8.931, "b": 9.249, "c": 8.943, "beta": 118.66}, "sites": [["Cu", "4e", 0, 0.368, 0.25], ["Pt", "4a", 0, 0, 0], ["Cl", "4e", 0, 0.9113, 0.25], ["Cl", "8f", 0.0486, 0.2472, 0.485], ["Cl", "8f", 0.2071, 0.4544, 0.8474]], "relaxed_in": "r²SCAN+U+rVV10 (U = 3 eV on Cu)", "starting_structure": "a calculated one from the Alexandria database"}, "values": {"filled_shells": {"Cu 3d": {"electrons_per_atom": 9.7, "centre_eV": -1.71, "lower_mark_eV": -3.5, "upper_mark_eV": -0.4}, "Pt 5d": {"electrons_per_atom": 8.1, "centre_eV": -4.11, "lower_mark_eV": -6.3, "upper_mark_eV": -1.3}, "Cl 3p": {"electrons_per_atom": 5.3, "centre_eV": -3.11, "lower_mark_eV": -5.9, "upper_mark_eV": -0.8}}, "states_at_the_fermi_level_per_eV_per_atom": 0.23, "mean_states_per_eV_per_atom_in_ranges_from_the_fermi_level": {"−1.5 to 0 eV": 1.02, "−0.3 to 0 eV": 0.62, "0 to 0.3 eV": 0.2, "0 to 1.5 eV": 0.2}, "shares_at_the_fermi_level_percent": {"Cl 3p": 51, "Cu 3d": 27, "Pt 5d": 19, "the rest": 4}, "states_at_the_fermi_level_per_eV_per_atom_of_its_element": {"Cu 3d": 0.44, "Pt 5d": 0.3, "Cl 3p": 0.17}}, "ground_state": {"method": "r²SCAN+U+rVV10", "program": "our DFT code", "energy_above_hull_meV_per_atom": 66, "magnetic_order": "none"}, "notes_on_the_results": {"notes": ["Within 1.5 eV of the Fermi level the density of states, per eV and atom and averaged over about 0.1 eV, is highest (1.41) at −0.75 eV. It stays above half of that from −1.08 to −0.18 eV. Within 1.5 eV of the Fermi level it is lowest (0.053) at +0.95 eV.", "The remaining notes are on the crystal's structure and ground state.", "The crystal comes out as a metal with its U, which suits insulators: a U favours moments, and an order of charges or orbitals that would open a gap can be missed."]}, "run_times": {"this_property": ["Our DFT code, r²SCAN+U+rVV10 single point with density of states (14 atoms, 180 k-points, 1,089-point k-mesh for the density of states): 79 s on 16 vCPUs (Intel Xeon)."]}}